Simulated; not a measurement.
{"material": "amorphous SiO₂/largely crystalline HfO₂ with an oxide layer of 75% Sm and 25% Rb", "family": "dipole layers between amorphous silica and largely crystalline hafnia", "design": {"dopant": "Rb", "codopant": "Sm", "share": 75}, "added_cations_1e14_per_cm2": {"Rb": 1.81, "Sm": 5.44}, "method": "Learned potentials made this structure. NEP89 quenched the two films, and PET-MAD relaxed them, and then, with every mass set to 25 u, melted the middle of the stack at 5000 K, held it at 3200 K for 4.5 ps, cooled it to 1400 K in 9 ps and then to 100 K, and relaxed it. r²SCAN in our DFT code at 500 eV (PAW, Γ point, dipole correction) then relaxed it for up to 12 steps, towards 0.12 eV/Å. Atoms tagged 0 stayed where the potentials put them, and those tagged 2 moved as one body. The undoped stacks' and crystalline oxides' values were calculated beforehand in our DFT code, with the same PAW files. A threshold shift is the vacuum step of a blank, which is the same stack with a layer of HfO₂, less this stack's. The learned potential is poor for open 4f shells, so it melted Y in place of Sm, and only the DFT relaxation tells the two apart. There Sm is trivalent, with its 4f electrons held in the core, so their levels are left out of the gap.", "check_against_measurements": "This method missed its check: for six elements, differences between mean shifts were 0.32 V off, where 0.25 was allowed and predicting no change gives 0.44. That supports a large change's direction, and not its size. The other quantities are unchecked. No measured shift was compared for Rb. No measured shift was compared for Sm.", "limits": "There is no silicon channel, gate metal or fixed charge, and the layer was put at the interface by hand. The potentials have no explicit long-range electrostatics. PET-MAD's energies favour large dipoles more than r²SCAN's do, so it probably exaggerates differences between layers. The slab's free faces can set its gap. The melt's height is fixed by an assumed volume for each oxide, which the added thickness mostly repeats.", "note": "This is one small glass. Its step scatters from glass to glass by 0.6 to 1.2 V, depending on the layer, so only the mean of many is a prediction. A state's shares are as our DFT code divides it among the atoms, and another division would give other shares.", "caution": "Some of these results are doubtful; see the notes after them.", "zero_of_the_shifts": "The blank only adds HfO₂ to HfO₂, which should shift nothing, yet its vacuum step lies 0.26 ± 0.05 V from that of the stack with no layer, for an unknown cause. So the zero of these shifts is unsure by about that much, and those from the blank were mostly more negative than the measured ones.", "threshold_shift_of_all_cells_V": {"mean": -0.799, "standard_error": 0.088, "cells": 126, "mean_from_the_stack_with_no_layer": -0.53}, "r2SCAN": {"vacuum_step_hafnia_less_silica_eV": -0.577, "slab_gap_eV": 4.063, "highest_filled_state_shares": {"Si": 0.03, "O": 0.95, "Hf": 0.0, "Rb": 0.0, "Sm": 0.02}, "lowest_empty_state_shares": {"Si": 0.07, "O": 0.63, "Hf": 0.12, "Rb": 0.05, "Sm": 0.14}, "threshold_shift_V": -0.967, "largest_force_left_eV_per_angstrom": 0.334, "dopants": {"Rb": {"effective_coordination_number": 7.48, "oxygen_bond_angstrom": 3.124, "share_of_its_oxygens_on_Si": 0.72, "share_of_its_oxygens_on_Hf": 0.28}, "Sm": {"effective_coordination_number": 5.28, "oxygen_bond_angstrom": 2.306, "share_of_its_oxygens_on_Si": 0.46, "share_of_its_oxygens_on_Hf": 0.54}}, "Si_O_Si_bridges": 43, "oxygens_on_one_Si": 10, "O_O_bonds": 0}, "structure_from_the_learned_potentials": {"cell_angstrom": [10.5, 10.5, 29.0], "elements": "Si O Si Si Si O O O O Si O O Si O O O O O Si O O Si O O Si Si O Si O Si O O O O Si O O Si O Si O O O Si Si O Si Si Si O Si O O O Si O O O O O O O O Si O O O O O Si O O Hf O Hf O O O O O O Hf O O O Hf Hf O Hf O O Hf Hf Hf O O Hf O Hf O O Hf Hf Hf O Hf O O O Hf O O Hf Hf Hf O O O O O O Hf O O Hf O O O O O O O O O O Hf O O Hf Hf O O O O O O O Rb Sm O Sm O Sm Sm O Rb O O O Sm O Sm", "tags": "000010011100010000011100110110011101101110000110110000111001101111001000221212122212212122222111211121122122221122122121122111222221111112111111111111111111111111", "positions_angstrom": [[8.664, 9.329, 6.1], [10.185, 8.838, 6.039], [7.684, 6.596, 5.953], [7.259, 2.282, 8.379], [7.866, 8.512, 11.546], [2.057, 10.131, 6.021], [5.978, 1.662, 7.585], [2.415, 5.549, 10.623], [3.821, 6.92, 12.248], [2.832, 2.32, 9.01], [9.453, 3.037, 5.106], [3.985, 9.291, 7.496], [4.941, 5.082, 6.126], [10.05, 10.207, 9.802], [10.035, 4.465, 7.355], [1.264, 8.725, 8.085], [8.048, 9.364, 7.62], [1.68, 3.224, 8.152], [7.469, 8.053, 8.42], [1.934, 1.861, 15.684], [1.948, 9.588, 10.451], [1.864, 2.666, 14.243], [6.226, 5.941, 5.61], [8.746, 0.332, 5.49], [5.222, 4.397, 9.068], [3.831, 6.341, 10.765], [8.416, 2.32, 7.264], [8.978, 0.659, 10.656], [4.111, 3.267, 9.16], [5.539, 1.998, 6.04], [4.389, 0.881, 5.769], [0.989, 8.048, 13.762], [9.099, 7.85, 12.396], [7.984, 1.511, 9.64], [3.386, 0.126, 6.811], [2.855, 1.505, 10.434], [0.204, 4.998, 9.717], [2.026, 5.938, 5.974], [8.058, 10.122, 11.482], [3.281, 10.434, 10.781], [6.717, 3.704, 9.017], [6.88, 1.986, 5.117], [7.811, 8.13, 5.352], [4.512, 8.522, 8.798], [0.859, 4.606, 8.269], [9.569, 1.723, 11.773], [9.595, 1.892, 13.483], [1.22, 8.806, 6.463], [0.898, 6.11, 10.693], [5.098, 5.345, 10.387], [9.922, 4.499, 5.726], [8.8, 5.603, 5.331], [1.813, 5.718, 7.575], [5.887, 7.891, 8.279], [10.228, 7.131, 13.297], [8.196, 2.652, 13.876], [3.551, 10.064, 12.32], [4.932, 5.23, 7.73], [3.539, 5.602, 5.508], [0.421, 7.57, 10.187], [0.186, 3.115, 14.093], [0.9, 5.006, 5.21], [3.686, 7.36, 9.507], [0.732, 9.061, 9.589], [7.922, 7.975, 9.973], [4.529, 9.771, 9.904], [4.967, 3.49, 5.816], [1.839, 7.519, 5.721], [9.731, 6.204, 14.514], [8.409, 1.913, 5.693], [7.998, 6.759, 7.568], [3.024, 1.074, 8.054], [6.262, 5.25, 22.368], [7.374, 3.5, 22.077], [4.706, 10.427, 19.8], [10.095, 10.498, 21.88], [4.035, 7.079, 14.865], [7.704, 1.751, 23.891], [5.81, 3.412, 18.179], [4.895, 1.748, 23.843], [10.094, 3.493, 21.876], [3.598, 10.497, 23.466], [0.518, 3.741, 17.952], [2.126, 10.497, 22.074], [7.375, 0.002, 22.078], [2.165, 8.726, 18.543], [1.01, 1.747, 22.357], [8.941, 5.64, 19.005], [1.012, 8.747, 22.359], [2.454, 8.748, 23.889], [2.453, 1.75, 23.883], [8.85, 3.497, 23.464], [1.012, 5.246, 22.358], [10.003, 3.63, 19.708], [8.109, 3.284, 19.356], [6.277, 1.483, 16.29], [6.263, 8.752, 22.366], [6.021, 10.44, 18.295], [10.016, 7.127, 19.76], [8.957, 8.712, 19.382], [4.846, 0.0, 21.883], [4.873, 7.033, 19.786], [2.049, 5.295, 18.221], [8.849, 10.5, 23.466], [7.706, 5.248, 23.894], [5.151, 6.981, 16.495], [10.148, 1.748, 23.836], [4.896, 5.249, 23.842], [2.124, 6.997, 22.076], [6.26, 1.751, 22.367], [8.259, 3.958, 16.734], [6.051, 1.665, 20.228], [3.598, 6.996, 23.468], [3.596, 3.497, 23.466], [10.022, 10.397, 19.66], [10.093, 6.996, 21.876], [4.896, 8.747, 23.839], [3.497, 10.244, 17.794], [2.453, 5.247, 23.888], [5.979, 8.716, 15.869], [0.9, 7.14, 18.269], [8.852, 6.998, 23.467], [7.706, 8.754, 23.893], [0.5, 1.832, 20.069], [4.456, 3.517, 19.698], [0.867, 10.256, 18.139], [4.845, 6.998, 21.883], [10.148, 5.246, 23.833], [4.845, 3.498, 21.884], [2.125, 3.499, 22.071], [10.148, 8.743, 23.835], [3.517, 1.658, 19.71], [6.084, 5.294, 16.182], [3.581, 7.148, 17.841], [3.504, 8.71, 19.976], [5.033, 10.385, 16.428], [0.775, 5.232, 20.175], [7.374, 7.001, 22.083], [7.048, 1.716, 18.438], [7.154, 4.979, 18.309], [8.809, 0.853, 18.435], [5.954, 8.73, 20.343], [3.16, 3.627, 18.071], [0.898, 8.779, 20.26], [6.526, 8.149, 12.292], [3.793, 10.058, 14.934], [10.052, 0.508, 14.14], [8.859, 9.355, 16.306], [6.761, 3.359, 15.375], [6.054, 5.19, 20.197], [10.201, 4.517, 15.866], [2.782, 3.965, 14.092], [4.785, 8.596, 13.411], [1.788, 10.296, 13.976], [1.648, 5.485, 16.216], [8.286, 4.456, 11.361], [6.239, 6.849, 18.272], [3.512, 5.4, 19.785], [1.986, 1.626, 13.052], [2.382, 6.034, 14.125], [0.445, 5.988, 12.256], [1.994, 1.773, 17.952]]}, "structure_after_r2SCAN": {"cell_angstrom": [10.5, 10.5, 29.0], "elements": "Si O Si Si Si O O O O Si O O Si O O O O O Si O O Si O O Si Si O Si O Si O O O O Si O O Si O Si O O O Si Si O Si Si Si O Si O O O Si O O O O O O O O Si O O O O O Si O O Hf O Hf O O O O O O Hf O O O Hf Hf O Hf O O Hf Hf Hf O O Hf O Hf O O Hf Hf Hf O Hf O O O Hf O O Hf Hf Hf O O O O O O Hf O O Hf O O O O O O O O O O Hf O O Hf Hf O O O O O O O Rb Sm O Sm O Sm Sm O Rb O O O Sm O Sm", "tags": "000010011100010000011100110110011101101110000110110000111001101111001000221212122212212122222111211121122122221122122121122111222221111112111111111111111111111111", "positions_angstrom": [[8.664, 9.329, 6.1], [10.185, 8.838, 6.039], [7.684, 6.596, 5.953], [7.259, 2.282, 8.379], [7.909, 8.457, 11.473], [2.057, 10.131, 6.021], [5.978, 1.662, 7.585], [2.376, 5.461, 10.526], [3.671, 6.964, 12.071], [2.838, 2.328, 8.999], [9.453, 3.037, 5.106], [3.985, 9.291, 7.496], [4.941, 5.082, 6.126], [10.024, 10.144, 9.79], [10.035, 4.465, 7.355], [1.264, 8.725, 8.085], [8.048, 9.364, 7.62], [1.68, 3.224, 8.152], [7.469, 8.053, 8.42], [1.996, 1.605, 15.303], [1.937, 9.606, 10.481], [1.778, 2.526, 13.947], [6.226, 5.941, 5.61], [8.746, 0.332, 5.49], [5.232, 4.387, 9.052], [3.759, 6.31, 10.636], [8.416, 2.32, 7.264], [8.926, 0.604, 10.606], [4.134, 3.249, 9.124], [5.539, 1.998, 6.04], [4.389, 0.881, 5.769], [0.929, 7.876, 13.784], [9.216, 7.943, 12.284], [7.934, 1.441, 9.591], [3.386, 0.126, 6.811], [2.889, 1.518, 10.413], [0.141, 4.979, 9.688], [2.026, 5.938, 5.974], [7.955, 10.078, 11.402], [3.279, 10.458, 10.793], [6.732, 3.71, 9.014], [6.88, 1.986, 5.117], [7.811, 8.13, 5.352], [4.512, 8.522, 8.798], [0.859, 4.606, 8.269], [9.514, 1.686, 11.668], [9.536, 1.889, 13.356], [1.22, 8.806, 6.463], [0.87, 6.058, 10.658], [5.069, 5.343, 10.36], [9.922, 4.499, 5.726], [8.8, 5.603, 5.331], [1.813, 5.718, 7.575], [5.887, 7.891, 8.279], [10.16, 7.052, 13.236], [8.165, 2.748, 13.658], [3.617, 10.158, 12.324], [4.932, 5.23, 7.73], [3.539, 5.602, 5.508], [0.483, 7.54, 10.176], [0.147, 3.078, 13.971], [0.9, 5.006, 5.21], [3.64, 7.325, 9.382], [0.743, 9.043, 9.596], [8.012, 7.922, 9.918], [4.516, 9.728, 9.929], [4.967, 3.49, 5.816], [1.839, 7.519, 5.721], [9.418, 6.178, 14.337], [8.409, 1.913, 5.693], [7.998, 6.759, 7.568], [3.024, 1.074, 8.054], [6.25, 5.095, 22.006], [7.362, 3.345, 21.716], [4.806, 10.345, 19.441], [10.083, 10.343, 21.518], [4.325, 6.595, 14.587], [7.692, 1.596, 23.53], [5.75, 3.364, 17.823], [4.883, 1.592, 23.482], [10.082, 3.338, 21.514], [3.586, 10.342, 23.105], [0.501, 3.479, 17.653], [2.114, 10.342, 21.713], [7.363, -0.153, 21.716], [2.232, 8.578, 18.23], [0.998, 1.592, 21.995], [9.049, 5.639, 18.058], [1.0, 8.592, 21.998], [2.441, 8.593, 23.528], [2.441, 1.595, 23.521], [8.838, 3.342, 23.103], [1.0, 5.091, 21.996], [10.0, 3.284, 19.401], [8.077, 3.342, 19.139], [5.942, 1.39, 15.804], [6.251, 8.596, 22.004], [6.141, 10.402, 17.89], [10.024, 6.947, 19.325], [8.968, 8.548, 18.959], [4.834, -0.155, 21.522], [4.826, 6.943, 19.447], [1.935, 5.042, 17.942], [8.837, 10.345, 23.105], [7.694, 5.094, 23.532], [5.357, 6.916, 16.22], [10.135, 1.593, 23.474], [4.884, 5.094, 23.48], [2.112, 6.842, 21.714], [6.247, 1.596, 22.005], [8.016, 3.25, 16.582], [6.111, 1.567, 19.839], [3.586, 6.842, 23.106], [3.584, 3.342, 23.105], [10.029, 10.193, 19.33], [10.081, 6.841, 21.514], [4.884, 8.592, 23.478], [3.554, 10.163, 17.616], [2.441, 5.092, 23.526], [6.042, 8.633, 15.491], [1.01, 6.976, 17.959], [8.84, 6.843, 23.106], [7.694, 8.599, 23.531], [0.591, 1.604, 19.786], [4.451, 3.421, 19.36], [0.848, 10.03, 17.774], [4.833, 6.843, 21.521], [10.136, 5.091, 23.471], [4.833, 3.343, 21.522], [2.113, 3.344, 21.709], [10.136, 8.588, 23.474], [3.567, 1.578, 19.411], [6.565, 5.337, 16.004], [3.729, 7.171, 17.471], [3.5, 8.611, 19.705], [4.995, 10.236, 16.172], [0.624, 5.014, 19.789], [7.362, 6.846, 21.721], [7.116, 1.758, 17.991], [7.153, 4.907, 18.029], [8.896, 0.931, 18.281], [5.962, 8.626, 19.966], [3.176, 3.521, 17.695], [0.874, 8.577, 19.903], [6.619, 7.894, 12.158], [3.604, 9.612, 14.906], [9.843, 0.499, 14.073], [8.829, 9.164, 16.041], [6.479, 3.31, 14.984], [6.025, 5.076, 19.854], [9.841, 4.46, 15.769], [2.814, 3.725, 13.775], [4.827, 8.464, 13.272], [1.656, 10.166, 13.893], [1.487, 5.281, 15.956], [8.173, 4.666, 11.387], [6.286, 6.79, 18.04], [3.445, 5.306, 19.424], [1.656, 1.497, 12.742], [2.403, 5.844, 13.974], [0.377, 5.902, 12.198], [2.014, 1.587, 17.642]]}, "notes_on_the_results": {"known_limit": "Where our DFT code holds a lanthanide's 4f shell in the core, it uses pslibrary's PAW files with an added f projector. That projector was set by agreement with VASP, so a repeat in VASP isn't wholly independent. "}, "run_times": ["melt and quench of 2 cells with the learned potential PET-MAD, 64 runs (162 atoms): 2,104 to 6,999 s each on 4 vCPUs (AMD EPYC, Intel Xeon).", "r²SCAN relaxation in our DFT code, 127 runs (162 atoms): 196 to 1,359 s each on 16 vCPUs (AMD EPYC, Intel Xeon).", "HSE06 single point in our DFT code, 4 runs (162 atoms): 490 to 1,117 s each on 16 vCPUs (AMD EPYC, Intel Xeon)."]}